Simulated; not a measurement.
{"step": "Ru(EtCp)(dmpd)* + H* → Ru(EtCp)* + Hdmpd*", "abbreviations": {"dmpd": "2,4-dimethylpentadienyl, C7H11", "Hdmpd": "2,4-dimethyl-1,3-pentadiene, C7H12", "EtCp": "ethylcyclopentadienyl, C7H9"}, "face": "Ru(10-15)", "about": "Part of a network of reactions for the thermal atomic layer deposition of Ru on itself. The slab was cut from the crystal at rev-vdW-DF2's lattice (a = 2.711, c = 4.276 Å), and is 7.2 Å thick, with its lowest 50% of atoms held. It has narrow (0001) terraces, between steps of both close-packed sorts. In rev-vdW-DF2's tests of this slab with Cl, CO and an adatom, a finer k-mesh than the energies' moved an energy of adsorption by up to 0.01 eV (0.6%), a wider cell (where the site was the same) by 0.01 eV (0.6%), and more held layers by 0.13 eV (7.0%), where the percentages are of those energies' mean size.", "method": "Plane-wave PAW DFT in our DFT code. rev-vdW-DF2 made the structures and vibrations, from starts that learned potentials proposed, and r²SCAN+rVV10, optB88-vdW and RPBE are single points on those structures. optB88-vdW is close kin to rev-vdW-DF2, so their agreement shows little, and RPBE has no dispersion, so it binds large fragments too weakly. A star marks what is adsorbed. Each fragment is alone in its cell on a clean face, where a film that grows is crowded and rough. Energies are electronic, with no zero-point energy unless they say so. The slab is Ru100, with its lowest 50 atoms held, in a cell of 1.69 nm² by 25 Å, with a dipole correction. Its k-mesh is 2×2 shifted for structures and 2×2 shifted for energies, which are extrapolated from a Gaussian smearing of 0.2 eV. Each energy had a search for lower electronic states. rev-vdW-DF2's also tested for a magnet, and the other methods have spin only where it found one. Wavenumbers are with the slab held still, so by the reduced mass the stretch of a bond to one of its atoms is too low, by up to about half where that atom is much the lighter. Reactants and products are each at their lowest found, and apart, from runs that aren't among those timed here. For a metal complex that any cycle doses, a whole silane, H2, O2, O3 and N2O, that is only among the forms in which it lands from the gas. Atoms count as bonded within 1.22 times the sum of their covalent radii plus 0.1 Å, and hollows of different stacking aren't told apart.", "search": "The learned potential PET-MAD began 64 scans, and refined the lowest. Another learned potential climbed from 32 copies of the lowest tops. A second search began from a low pose of Ru(EtCp)(dmpd)* that DFT had relaxed. DFT tried 2 of the lowest paths, and a lower one may exist. Moves between sites and conformers are taken to be faster than the step. One calculator jumped between all these structures, which is the likely cause of any warning on its trajectory's energy.", "known_errors": ["Against 15 barriers of small molecules on Ru, Rh, Ir and NiAl, derived from measurements (three are those of functionals that match molecular beams, one of them RPBE), the mean absolute error was 0.41 eV (46% of the mean size) in rev-vdW-DF2, 0.50 (55%) in r²SCAN+rVV10, 0.35 (39%) in optB88-vdW and 0.16 (18%) in RPBE. On average rev-vdW-DF2 put the 7 from the gas 0.56 eV (77%) too low, the 5 splittings on the surface 0.29 eV (31%) too low and the 3 recombinations 0.28 eV (22%) too high. In rev-vdW-DF2, 29 differences between them of over 0.2 eV (0.87 on average) were 58% off, and 86% had the right sign. So rev-vdW-DF2 missed our pass mark (0.2 eV and 25%, with differences under 50% off and 85% right in sign). RPBE met it. Trends between faces are barely tested. No measured case had a halogen, a precursor or a large ligand, or was on Mo or a silicide.", "In all 26 whole reactions that were checked against tabulated enthalpies (of metal halides, carbonyls and RuO₄), all four methods put the way from the gaseous precursor to the film too far uphill, by a mean 1.6 to 1.9 eV a molecule (47% to 57% of the mean size). Their spread doesn't show this error, and how it's shared among the steps is unknown.", "A random 162 steps were searched again on PET-MAD alone, about three times as hard and from another seed. In rev-vdW-DF2 its top was over 0.1 eV lower (about 14% of a typical barrier) in 24, and that much higher in 11. Only 10 of the lower ones were converged saddles that lead to the products, and those were at most 0.5 eV lower.", "As a test of the program alone, VASP made r²SCAN+rVV10 single points on the same structures for 1099 steps of smaller fragments without spin. Its barriers differed from our DFT code's by a mean 0.004 eV (0.6% of their mean size), and by at most 0.03."], "outcome": "On the lowest proposed path DFT couldn't converge this step's saddle, so the barrier is only an estimate, which may be too high or too low. The top is no stationary point: DFT relaxed it with its reacting coordinates held where PET-MAD's path was highest, and with springs on any other bond within the adsorbate that was about to part. ", "reaction_energy_eV": {"r²SCAN+rVV10": -1.97, "optB88-vdW": -1.73, "RPBE": -1.59, "signs": "agree"}, "in_rev-vdW-DF2": {"apart": {"Ru(EtCp)(dmpd)*": "Ru to 3 Ru; C to 1 Ru (×4)", "H*": "H to 2 Ru", "Ru(EtCp)*": "Ru to 5 Ru; C to 1 Ru (×4)", "Hdmpd*": "C to 2 Ru (×2); C to 1 Ru (×2)"}, "at_the_top": {"bonds_to_the_slab_Å": {"Ru1–Ru(s)": [2.56, 2.6, 2.66, 2.76, 2.83], "C2–Ru(s)": [2.22, 2.33], "C5–Ru(s)": [2.14], "C10–Ru(s)": [2.26], "H36–Ru(s)": [1.71]}, "own_bonds_Å": {"C2–C5": 1.45, "C5–C6": 1.5, "C5–C10": 1.44, "C10–C12": 1.5, "C12–C13": 1.35, "C12–C16": 1.5, "C20–C24": 1.52, "Ru1–C27": 2.28, "C24–C27": 1.5, "Ru1–C28": 2.25, "C27–C28": 1.43, "Ru1–C30": 2.25, "C28–C30": 1.43, "Ru1–C32": 2.26, "C30–C32": 1.43, "Ru1–C34": 2.24, "C27–C34": 1.44, "C32–C34": 1.43}, "bader_charge_e": -0.28, "bader_charges_e": {"Ru1": 0.23, "C2": -0.25, "C5": -0.08, "C6": 0.02, "C10": -0.15, "C12": -0.0, "C13": -0.1, "C16": 0.02, "C20": 0.02, "C24": 0.05, "C27": -0.08, "C28": -0.11, "C30": -0.09, "C32": -0.1, "C34": -0.1}, "work_function_eV": {"clean": 4.87, "with_it": 3.81}, "d_band_centre_of_the_bonded_atoms_when_clean_eV": -1.45, "largest_move_of_a_slab_atom_Å": 0.14, "wavenumbers_cm-1": "319i 40 50 57 73 79 89 99 109 131 143 151 163 167 187 197 210 211 252 274 284 314 321 330 356 401 412 430 450 502 528 549 559 565 602 625 698 725 762 776 788 798 808 833 840 844 866 883 886 915 938 967 972 978 1001 1005 1018 1023 1025 1031 1039 1046 1172 1186 1196 1218 1219 1280 1289 1291 1337 1341 1350 1352 1361 1363 1370 1372 1401 1409 1416 1418 1424 1426 1436 1449 1452 1593 2631 2732 2794 2880 2912 2928 2930 2932 2944 2957 2968 2978 2999 3016 3020 3027 3099 3132 3162 3174"}}, "notes": ["Whatever has over nine atoms other than H is in a wider cell than the rest. Each energy is taken against its own cell's clean slab."], "notes_on_the_results": {"doubts": ["Ru(EtCp)* has a ring that lies on the slab, and holds its Ru by only one carbon, so it's well on the way to splitting."]}, "run_times": ["a search for a fragment's poses with the learned potential PET-MAD (135 atoms): 2,777 s on 16 vCPUs (AMD EPYC).", "a search for a step's saddles with the learned potential PET-MAD, 2 runs (136 atoms): 5,189 to 7,105 s each on 16 vCPUs (AMD EPYC, Intel Xeon).", "rev-vdW-DF2 search for a saddle and its ends in our DFT code, with the learned potential PET-MAD choosing the steps, 2 runs (136 atoms): 22,897 to 35,543 s each on 16 vCPUs (Intel Xeon).", "rev-vdW-DF2 relaxation of a slab in our DFT code (100 atoms): 60 s on 16 vCPUs (AMD EPYC).", "rev-vdW-DF2 single point on a slab in our DFT code, with a search for lower electronic states, 3 runs (100 to 136 atoms): 44 to 3,786 s each on 16 vCPUs (AMD EPYC, Intel Xeon).", "r²SCAN+rVV10 single point on a slab in our DFT code, with a search for lower electronic states, 2 runs (100 to 136 atoms): 226 to 477 s each on 16 vCPUs (AMD EPYC).", "optB88-vdW single point on a slab in our DFT code, with a search for lower electronic states, 2 runs (100 to 136 atoms): 54 to 122 s each on 16 vCPUs (AMD EPYC).", "RPBE single point on a slab in our DFT code, with a search for lower electronic states, 2 runs (100 to 136 atoms): 59 to 127 s each on 16 vCPUs (Intel Xeon).", "searches for saddles and their ends with a learned potential, and not DFT (136 atoms): 50 s on one shared H100.", "rev-vdW-DF2 force constants of an adsorbate by finite differences in our DFT code, 6 runs (136 atoms): 1,359 to 3,920 s each on 16 vCPUs (AMD EPYC, Intel Xeon)."]}